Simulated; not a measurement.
{"property": "formation energy and charge levels of a defect in a 2D semiconductor or insulator", "host": "monolayer WS₂ (2H)", "formula": "WS2", "defect": "Ge on a site of W", "symbol": "Ge_W", "series": ["Atoms on a site of W, in monolayer WS₂, with what is put in changing", "Monolayers with Ge on the site of a cation, with the host changing"], "method": "Plane-wave PAW DFT in our DFT code, on a free-standing monolayer that repeats only in its plane, with no symmetry and no vibrations. r²SCAN+rVV10 made 80 rough relaxations in a cell of 48 sites at one k-point, from different sites, remade bonds, random moves and net spins, and from the lowest neutral shapes among 120 relaxations in the learned potential PET-MAD and in another. r²SCAN+rVV10 relaxed the lowest few at each charge in the main cell of 108 sites at Γ, and HSE06, which has no dispersion here, relaxed the lowest few of those, and each charge's shape at the next. r²SCAN+rVV10 also tried HSE06's lowest. rev-vdW-DF2 relaxed only r²SCAN+rVV10's lowest, or failing that HSE06's. Each of these three functionals has its own lattice, which is held. Forces were brought under 0.025 eV/Å. The charges from −2 to +2 were tried. The screened hybrid is a single point on HSE06's structure. It is r²SCAN with a share of exact exchange that follows the sheet's calculated screening, from 7% at short range to 100% at long range. Spin–orbit coupling is only in the values that name it, which are single points with any moment along the normal. Each listed charge's lowest state in the main cell was tested by our DFT code's search for lower electronic states. A charged cell is corrected to a lone defect by our own form of the dielectric-slab correction (after Komsa and others, Phys. Rev. X 4, 031044), with r²SCAN+rVV10's static polarisabilities and the far atoms' potentials.", "lab_check_and_known_error": "This kind missed its lab check for levels, sites and ionisation energies, and passed it for the type of doping. The levels were measured by tunnelling in Mo and W dichalcogenides on substrates, while these sheets are free, and are themselves uncertain by 0.1 to 0.35 eV. With spin–orbit shifts added, HSE06's one-electron levels missed 21 measured depths by 0.30 eV on average (14% of the gap, against a mark of 10%), mostly by being shallower, and ordered 87% of clearly different pairs rightly. Its charge transition levels missed 12 by 0.29 eV (15%), the screened hybrid's by 0.27 (14%), and both ordered only 55% rightly. HSE06 had the measured type of doping in 24 of 26 cases, and the site, shape or spin in 10 of 14, some of them measured on thicker crystals, and two hosts' ionisation energies missed by 3% on average. Before doubtful measurements were set aside those were 25 of 29, 10 of 15 and, for three hosts, 6%. No formation energy was checked against a measurement. In r²SCAN+rVV10, and mostly in Mo and W dichalcogenides, a cell about twice as large moved formation energies and levels by 0.02 eV on average (under 1% of the mean energy or gap), though a shallow carrier's can move by 0.2. In that functional VASP repeated 49 formation energies to 0.02 eV on average (0.7% of their mean size), and 99 levels to under 0.01 eV (0.3% of the gap). In 59 cases from across this kind, a search with three times the starts found an HSE06 state that was over 0.1 eV lower (4% of a typical gap) at 10 of 195 charges, by up to 0.85 eV, though at none in a Mo or W dichalcogenide.", "definitions": "A defect counts as named while its guests stay near their sites and no other atom leaves its own by most of a bond. Other defects of the same atoms, such as swaps, weren't searched in full. Charge transition levels are thermodynamic, between the lowest shapes and spins found at each charge, and include the weakly screened energy of charging a sheet in vacuum. Of the band gaps, only the screened hybrid's and G₀W₀'s have that energy too, so a level just beyond another method's edge (a negative depth) can be inside a free sheet's gap. The screened hybrid's depths can be a few tenths of an eV too large, as its gap is mostly wider than G₀W₀'s and lacks spin–orbit coupling. A substrate or a dielectric would narrow the gap, and make donors and acceptors shallower. A carrier spreads over the cell if its mean weight on the outer half of the atoms is over 60% of that on all. A charge that is only such a carrier isn't counted, and a method that doesn't hold a charge has no value for its levels. A defect that is positive at mid-gap acts as a donor, and one that is negative as an acceptor, while a neutral one may still be a deep trap. There two charges are given where a level lies within 0.1 eV, and a neutral defect's spread carrier counts as given up. The screening length is 2π times the in-plane polarisability. One-electron levels are Kohn–Sham eigenvalues above that method's valence band, aligned by the far atoms with no charge correction. They're among the ten bands on either side of the last filled one, less those that spread over the cell. Without spin or spin–orbit coupling each holds two electrons. HSE06's solid reservoirs have r²SCAN+rVV10's cells, which are scaled to its own minimum unless they hold layers, chains or molecules. In a limit that is rich in one of the host's elements, the monolayer sets the other's, and no further compound is considered. A method in which the monolayer is unstable against its elements has no such limits. Heights count from the bent sheet, and nearest atoms are in Å from the defect's middle, with z along the normal. Moments are Hirshfeld's. A small v is a vacancy.", "notes": ["Ge_W(+1) is counted, in r²SCAN+rVV10 and the runs that start from it, with a net spin of 1 μB.", "Ge_W(+1) has another spin within 0.05 eV in HSE06, so its spin is undecided.", "Ge_W(0) has another spin within 0.05 eV in HSE06, so its spin is undecided.", "Ge_W(0) ended with other moments in r²SCAN+rVV10 with spin–orbit coupling than it started with.", "In HSE06 the level to the charge +2 lies well inside the valence band, and isn't listed."], "host_values": {"lattice_constants_Å": {"HSE06": [3.159], "r²SCAN+rVV10": [3.17], "rev-vdW-DF2": [3.173]}, "bonds_in_HSE06_Å": {"W–S": [2.4]}, "band_gap_eV": {"HSE06": 2.36, "screened hybrid": 2.93, "r²SCAN+rVV10": 1.97, "rev-vdW-DF2": 1.86, "r²SCAN+rVV10 with spin–orbit coupling": 1.71, "G₀W₀ from r²SCAN, on HSE06's structure": 2.7}, "valence_band_from_the_vacuum_eV": {"HSE06": -6.11, "screened hybrid": -6.43, "r²SCAN+rVV10": -5.95, "rev-vdW-DF2": -5.93, "r²SCAN+rVV10 with spin–orbit coupling": -5.72}, "static_screening_length_in_r²SCAN+rVV10_Å": 37.7, "formation_energy_eV_per_formula_unit": {"HSE06": -2.74, "r²SCAN+rVV10": -2.55, "rev-vdW-DF2": -2.49}}, "formation_energy_when_neutral_eV": {"from diamond-structure Ge and bcc W": {"HSE06": 5.71, "r²SCAN+rVV10": 5.38, "rev-vdW-DF2": 5.16}, "on the two limits": "They are lower bounds, since a guest's own compounds with the host's elements may form first, which can raise them by several eV.", "W-rich, with Ge from diamond-structure Ge": {"HSE06": 5.71, "r²SCAN+rVV10": 5.38, "rev-vdW-DF2": 5.16}, "S-rich, with Ge from diamond-structure Ge": {"HSE06": 2.97, "r²SCAN+rVV10": 2.83, "rev-vdW-DF2": 2.67}}, "charge_with_the_Fermi_level_at_mid_gap": {"HSE06": "0 or -1", "screened hybrid": "0 or -1", "r²SCAN+rVV10": "0 or -1", "rev-vdW-DF2": "0 or -1"}, "charges_stable_within_the_gap": {"HSE06": [1, 0, -1, -2], "screened hybrid": [1, 0, -1, -2]}, "charge_transition_levels": [{"transition": "(+1/0)", "caution": "Some of these results are doubtful; see the notes after them.", "from_the_vacuum_eV": {"HSE06": -5.87, "screened hybrid": -5.88, "r²SCAN+rVV10": -5.87, "rev-vdW-DF2": -5.95, "r²SCAN+rVV10 with spin–orbit coupling": -5.85}, "above_the_valence_band_eV": {"HSE06": 0.24, "screened hybrid": 0.55, "r²SCAN+rVV10": 0.08, "rev-vdW-DF2": -0.02, "r²SCAN+rVV10 with spin–orbit coupling": -0.13}, "below_the_conduction_band_eV": {"HSE06": 2.12, "screened hybrid": 2.38, "r²SCAN+rVV10": 1.89, "rev-vdW-DF2": 1.89, "r²SCAN+rVV10 with spin–orbit coupling": 1.84}, "notes_on_the_results": {"caution": ["At the charge +1, r²SCAN+rVV10 has another shape or spin than HSE06, and rev-vdW-DF2 starts from that."]}}, {"transition": "(0/-1)", "from_the_vacuum_eV": {"HSE06": -4.96, "screened hybrid": -4.97, "r²SCAN+rVV10": -4.95, "rev-vdW-DF2": -5.0, "r²SCAN+rVV10 with spin–orbit coupling": -4.92}, "above_the_valence_band_eV": {"HSE06": 1.16, "screened hybrid": 1.46, "r²SCAN+rVV10": 1.0, "rev-vdW-DF2": 0.93, "r²SCAN+rVV10 with spin–orbit coupling": 0.8}, "below_the_conduction_band_eV": {"HSE06": 1.21, "screened hybrid": 1.46, "r²SCAN+rVV10": 0.97, "rev-vdW-DF2": 0.94, "r²SCAN+rVV10 with spin–orbit coupling": 0.91}}, {"transition": "(-1/-2)", "from_the_vacuum_eV": {"HSE06": -4.02, "screened hybrid": -4.02, "r²SCAN+rVV10": -4.01, "rev-vdW-DF2": -4.06, "r²SCAN+rVV10 with spin–orbit coupling": -3.98}, "above_the_valence_band_eV": {"HSE06": 2.1, "screened hybrid": 2.41, "r²SCAN+rVV10": 1.94, "rev-vdW-DF2": 1.86, "r²SCAN+rVV10 with spin–orbit coupling": 1.75}, "below_the_conduction_band_eV": {"HSE06": 0.27, "screened hybrid": 0.52, "r²SCAN+rVV10": 0.04, "rev-vdW-DF2": 0.0, "r²SCAN+rVV10 with spin–orbit coupling": -0.03}}], "agreement_of_the_methods": "HSE06, r²SCAN+rVV10 and rev-vdW-DF2 agree on the sign of the formation energy from the elements, and span 0.55 eV, or 10% of the largest. HSE06, screened hybrid, r²SCAN+rVV10 and rev-vdW-DF2 agree on its charge at mid-gap, though a level lies close to there. From the vacuum, the 4 functionals' (+1/0) levels span 0.08 eV, or 3% of HSE06's gap. From the vacuum, the 4 functionals' (0/-1) levels span 0.05 eV, or 2% of HSE06's gap. From the vacuum, the 4 functionals' (-1/-2) levels span 0.05 eV, or 2% of HSE06's gap.", "states": [{"charge": 1, "method": "HSE06", "net_spin_μB": 3, "structure": "One Ge lies on a site of W, with 6 S at 2.42 Å and 6 W at 3.26 Å.", "largest_moments_μB": ["W 0.33", "W 0.33", "W 0.33", "W 0.33", "W 0.33", "W 0.33", "Ge 0.12"], "Bader_charges_e": ["Ge +1.38"], "one_electron_levels_in_the_gap_eV": {"HSE06": ["0.10: up, filled, 66% on W, 33% on S", "1.85: up, empty, 65% on S, 20% on W, 15% on Ge", "2.07: up, empty, 75% on W, 24% on S", "0.79: down, empty, 60% on W, 31% on S, 10% on Ge", "0.97 (×2): down, empty, 61% on W, 36% on S", "2.07: down, empty, 64% on S, 25% on W, 12% on Ge"], "r²SCAN+rVV10 with spin–orbit coupling": ["0.26: empty", "0.34: empty", "0.43: empty", "1.32: empty", "1.37: empty", "1.59: empty"]}, "charge_correction_eV": 0.76, "nearest_atoms": ["Ge 0.00 0.00 0.00", "S 0.00 1.88 -1.52", "S 1.63 -0.94 1.52", "S 1.63 -0.94 -1.52", "S -1.63 -0.94 1.52", "S 0.00 1.88 1.52", "S -1.63 -0.94 -1.52", "W -1.61 2.83 0.00", "W 1.65 -2.81 0.00", "W 3.26 -0.02 0.00", "W 1.61 2.83 0.00", "W -3.26 -0.02 0.00", "W -1.65 -2.81 0.00"], "next_states_found": [{"higher_by_eV": {"HSE06": 0.0}, "net_spin_μB": 1, "structure": "One Ge lies on a site of W, with 6 S at 2.42 Å and 6 W at 3.26 Å."}, {"higher_by_eV": {"HSE06": 0.16}, "net_spin_μB": 1, "structure": "One Ge lies 0.40 Å along the normal and 0.45 Å sideways from a site of W, with 5 S at 2.27 (×2), 2.34, 2.41 and 2.43 Å and 4 W at 2.85, 2.87 and 3.31 (×2) Å. From it, that site's other neighbours are 1 S at 3.28 Å. The sheet bends by 0.1 Å across the cell."}]}, {"charge": 0, "method": "HSE06", "net_spin_μB": 2, "structure": "One Ge lies on a site of W, with 6 S at 2.38 (×4) and 2.48 (×2) Å and 6 W at 3.22 (×2), 3.25 (×2) and 3.31 (×2) Å.", "largest_moments_μB": ["W 0.35", "W 0.35", "W 0.32", "W 0.32", "Ge 0.07"], "Bader_charges_e": ["Ge +1.37"], "one_electron_levels_in_the_gap_eV": {"HSE06": ["0.02: up, filled, 63% on W, 32% on S, 5% on Ge", "0.21: up, filled, 65% on W, 34% on S", "0.38: up, filled, 63% on W, 35% on S", "2.04: up, empty, 64% on S, 23% on W, 13% on Ge", "2.19: up, empty, 74% on W, 26% on S", "0.37: down, filled, 62% on W, 33% on S, 5% on Ge", "1.02: down, empty, 60% on W, 34% on S, 6% on Ge", "1.11: down, empty, 61% on W, 36% on S", "2.19: down, empty, 63% on S, 25% on W, 11% on Ge"], "r²SCAN+rVV10 with spin–orbit coupling": ["0.02 (×2): filled", "0.20 (×2): filled", "0.47 (×2): empty", "1.49 (×2): empty"]}, "nearest_atoms": ["Ge 0.00 0.00 0.00", "S -0.01 1.85 1.51", "S 1.59 -0.94 1.51", "S 1.59 -0.94 -1.51", "S -0.01 1.84 -1.51", "S -1.70 -0.98 -1.52", "S -1.70 -0.98 1.52", "W 3.22 0.00 0.00", "W 1.61 2.79 0.00", "W -1.63 2.81 0.00", "W 1.62 -2.82 0.00", "W -3.30 -0.06 0.00", "W -1.71 -2.83 0.00"], "next_states_found": [{"higher_by_eV": {"HSE06": 0.02}, "net_spin_μB": 2, "structure": "One Ge lies 0.30 Å along the normal and 0.39 Å sideways from a site of W, with 5 S at 2.29 (×2), 2.35 (×2) and 2.40 Å and 4 W at 2.91 (×2) and 3.29 (×2) Å. From it, that site's other neighbours are 1 S at 3.13 Å."}, {"higher_by_eV": {"HSE06": 0.05}, "net_spin_μB": 0, "structure": "One Ge lies 0.30 Å along the normal and 0.39 Å sideways from a site of W, with 5 S at 2.30 (×2), 2.35 (×2) and 2.40 Å and 4 W at 2.91 (×2) and 3.29 (×2) Å. From it, that site's other neighbours are 1 S at 3.13 Å. Its moments are opposed (a broken-symmetry state), so this isn't a true gap between multiplets."}]}, {"charge": -1, "method": "HSE06", "net_spin_μB": 1, "structure": "One Ge lies on a site of W, with 6 S at 2.36 (×2) and 2.43 (×4) Å and 6 W at 3.23 (×2), 3.26 (×3) and 3.28 Å.", "largest_moments_μB": ["W 0.33", "W 0.33"], "Bader_charges_e": ["Ge +1.39"], "one_electron_levels_in_the_gap_eV": {"HSE06": ["0.23: up, filled, 63% on W, 31% on S, 6% on Ge", "0.50: up, filled, 62% on W, 34% on S", "0.55: up, filled, 62% on W, 35% on S", "2.24: up, empty, 62% on S, 26% on W, 12% on Ge", "0.47: down, filled, 63% on W, 31% on S, 7% on Ge", "0.56: down, filled, 62% on W, 36% on S", "1.23: down, empty, 60% on W, 36% on S", "2.31: down, empty, 62% on S, 28% on W, 11% on Ge"], "r²SCAN+rVV10 with spin–orbit coupling": ["0.10: filled", "0.22: filled", "0.26: filled", "0.36: filled", "0.43: filled", "0.65: empty", "1.57: empty", "1.63: empty"]}, "charge_correction_eV": 0.78, "nearest_atoms": ["Ge 0.00 0.00 0.00", "S 1.58 -0.91 -1.50", "S 1.58 -0.91 1.50", "S 0.00 1.91 1.51", "S 0.00 1.91 -1.51", "S -1.65 -0.95 1.51", "S -1.65 -0.95 -1.51", "W 1.60 -2.80 0.00", "W 3.23 0.02 0.00", "W -1.63 -2.83 0.00", "W 1.63 2.82 0.00", "W -1.59 2.86 0.00", "W -3.27 -0.05 0.00"]}, {"charge": -2, "method": "HSE06", "net_spin_μB": 0, "structure": "One Ge lies on a site of W, with 6 S at 2.40 Å and 6 W at 3.25 Å.", "Bader_charges_e": ["Ge +1.42"], "one_electron_levels_in_the_gap_eV": {"HSE06": ["0.54: filled, 64% on W, 29% on S, 7% on Ge", "0.74 (×2): filled, 61% on W, 37% on S"], "r²SCAN+rVV10 with spin–orbit coupling": ["0.35 (×2): filled", "0.44 (×2): filled", "0.64 (×2): filled"]}, "charge_correction_eV": 3.14, "nearest_atoms": ["Ge 0.00 0.00 0.00", "S -1.62 -0.94 1.49", "S 0.00 1.87 1.49", "S 1.62 -0.94 1.49", "S 0.00 1.88 -1.50", "S 1.62 -0.94 -1.50", "S -1.63 -0.94 -1.50", "W 3.25 0.00 0.00", "W 1.63 -2.82 0.00", "W 1.62 2.82 0.00", "W -1.63 -2.82 0.00", "W -1.63 2.82 0.00", "W -3.25 0.00 0.00"]}], "lowest_neutral_shapes_of_the_search": [{"method": "r²SCAN+rVV10, roughly, in the small cell", "above_the_lowest_eV": 0.0, "net_spin_μB": 2, "structure": "One Ge lies on a site of W, with 6 S at 2.40 (×4) and 2.47 (×2) Å and 6 W at 3.25 (×4) and 3.27 (×2) Å."}, {"method": "r²SCAN+rVV10, roughly, in the small cell", "above_the_lowest_eV": 0.13, "net_spin_μB": 2, "structure": "One Ge lies 0.31 Å along the normal and 0.46 Å sideways from a site of W, with 5 S at 2.30 (×2), 2.37 (×2) and 2.41 Å and 4 W at 2.85 (×2) and 3.30 (×2) Å. From it, that site's other neighbours are 1 S at 3.21 Å."}, {"method": "r²SCAN+rVV10, roughly, in the small cell", "above_the_lowest_eV": 1.43, "net_spin_μB": 0, "structure": "One Ge lies 0.77 Å sideways from a site of W, with 5 S at 2.31 (×4) and 2.62 Å and 4 W at 2.63 (×2) and 3.38 (×2) Å. From it, that site's other neighbours are 1 S at 2.71 Å. Of the host's atoms, these have drawn together: S–S from 3.13 to 2.11 Å."}], "run_times": ["r²SCAN+rVV10 single point in our DFT code (48 atoms): 13 s on 4 vCPUs (AMD EPYC).", "r²SCAN+rVV10 rough relaxations of the search, up to eight in turn, in our DFT code, 17 runs (48 atoms): 34 to 1,150 s each on 4 vCPUs (AMD EPYC, Intel Xeon).", "relaxations with a learned potential, and not DFT (48 atoms): 8 s on one shared H100.", "relaxations with the learned potential PET-MAD, and not DFT (48 atoms): 98 s on 16 vCPUs (AMD EPYC).", "r²SCAN+rVV10 single point in our DFT code, 7 runs (108 atoms): 21 to 77 s each on 16 vCPUs (AMD EPYC, Intel Xeon).", "r²SCAN+rVV10 relaxation in our DFT code, 11 runs (108 atoms): 35 to 155 s each on 16 vCPUs (AMD EPYC, Intel Xeon).", "HSE06 single point in our DFT code (108 atoms): 15 s on one H200.", "HSE06 relaxation in our DFT code, 7 runs (108 atoms): 172 to 298 s each on 16 vCPUs (AMD EPYC, Intel Xeon).", "HSE06 relaxation in our DFT code, 4 runs (108 atoms): 11 to 15 s each on one H200.", "HSE06 search for a lower electronic state in our DFT code, 5 runs (108 atoms): 26 to 34 s each on one H200.", "r²SCAN+rVV10 search for a lower electronic state in our DFT code, 7 runs (108 atoms): 137 to 2,063 s each on 16 vCPUs (AMD EPYC, Intel Xeon).", "screened hybrid single point in our DFT code (108 atoms): 20 s on one H200.", "screened hybrid single point with a search for a lower electronic state in our DFT code, 5 runs (108 atoms): 29 to 76 s each on one H200.", "rev-vdW-DF2 single point in our DFT code (108 atoms): 19 s on 16 vCPUs (AMD EPYC).", "rev-vdW-DF2 relaxation with a search for a lower electronic state in our DFT code, 5 runs (108 atoms): 38 to 142 s each on 16 vCPUs (AMD EPYC).", "r²SCAN+rVV10 spin–orbit single point in our DFT code (108 atoms): 9 s on one H200.", "r²SCAN+rVV10 spin–orbit single point with a search for a lower electronic state in our DFT code, 5 runs (108 atoms): 13 to 59 s each on one H200.", "HSE06 search for a lower electronic state in our DFT code (108 atoms): 881 s on 32 vCPUs (AMD EPYC 9755)."]}